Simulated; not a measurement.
{"material": "amorphous Si₂₇Al₂₁Te₅₂ oxide", "nominal_atomic_percent": {"Al": 7.25, "O": 65.46, "Si": 9.33, "Te": 17.96}, "how_its_cells_were_made": "The learned potential PET-MAD-S 1.6 cooled 6 melts of about 100 atoms (starting temperature 3400 to 4300 K) at 74 to 94 K/ps, with its pressure corrected to DFT's, to 45% of their starting temperature, and then to 300 K in a few ps. VASP, in r²SCAN+rVV10 without spin, then relaxed each glass's atoms and volume at 0 K. Springs kept the hot anions from pairing. So fast a quench leaves more disorder than a real glass has, and the composition may really crystallise or unmix.", "cell": "Number 1 of 6. One cell's values scatter about the glass's.", "atoms_in_the_cell": {"Al": 8, "O": 66, "Si": 9, "Te": 18}, "structure": {"method": "A learned potential's quench, last relaxed in r²SCAN+rVV10 by our DFT code.", "cubic_cell_side_angstrom": 11.361, "positions_angstrom": {"Al": [[5.48, 10.82, 9.89], [11.1, 1.21, 11.26], [2.62, 11.03, 3.31], [4.57, 4.23, 1.18], [4.08, 1.9, 2.52], [9.69, 1.51, 4.89], [9.61, 10.17, 7.11], [1.21, 2.23, 4.3]], "O": [[8.36, 9.03, 6.54], [10.93, 2.66, 5.51], [8.6, 6.62, 2.07], [4.44, 8.05, 1.7], [2.1, 5.86, 4.16], [10.56, 2.9, 11.09], [11.32, 0.92, 3.95], [9.93, 11.28, 5.73], [6.99, 5.64, 6.9], [3.9, 0.14, 1.89], [4.51, 3.82, 3.12], [6.93, 9.84, 9.49], [1.79, 10.69, 4.98], [8.84, 4.2, 2.13], [8.74, 0.09, 8.1], [8.82, 1.71, 3.38], [8.73, 6.58, 8.64], [3.84, 1.18, 6.22], [10.94, 5.23, 9.79], [8.97, 10.54, 2.92], [1.24, 8.95, 8.86], [11.34, 0.14, 9.82], [9.7, 9.27, 8.76], [5.0, 9.97, 0.05], [7.46, 0.64, 1.36], [2.04, 2.99, 5.78], [0.5, 9.41, 11.3], [6.17, 1.03, 10.51], [6.22, 5.08, 1.36], [5.77, 8.6, 6.69], [4.73, 4.12, 10.61], [1.3, 10.22, 2.36], [0.05, 5.22, 5.6], [3.44, 3.25, 8.0], [1.76, 3.65, 10.52], [10.82, 5.8, 3.16], [8.74, 8.32, 4.07], [3.18, 2.95, 1.26], [3.52, 1.72, 10.23], [8.28, 1.98, 6.01], [9.41, 4.43, 7.11], [1.79, 7.72, 1.48], [10.62, 8.48, 1.99], [8.74, 8.45, 11.01], [11.24, 9.44, 6.61], [1.41, 1.27, 0.36], [5.39, 1.51, 3.86], [2.61, 1.45, 3.51], [11.23, 7.09, 7.81], [6.61, 7.22, 4.86], [5.51, 2.43, 1.35], [7.65, 2.98, 11.34], [0.83, 8.18, 4.2], [4.37, 9.43, 9.07], [8.61, 5.23, 4.57], [4.96, 0.39, 8.41], [3.85, 9.74, 3.59], [10.33, 2.28, 8.06], [4.78, 3.56, 5.82], [10.01, 0.62, 1.06], [4.84, 6.71, 8.39], [0.87, 3.69, 3.39], [3.33, 7.49, 10.7], [2.16, 11.35, 8.11], [3.48, 5.64, 1.23], [2.13, 7.85, 6.59]], "Si": [[0.74, 8.99, 1.48], [2.48, 2.37, 11.31], [0.81, 8.37, 7.4], [6.68, 1.75, 0.5], [0.64, 5.11, 4.06], [3.26, 7.17, 0.98], [9.24, 5.51, 3.11], [8.88, 0.63, 2.2], [3.48, 2.75, 6.44]], "Te": [[5.02, 7.89, 9.9], [10.21, 7.26, 9.49], [3.74, 10.92, 7.2], [1.56, 10.47, 9.98], [11.29, 3.78, 6.97], [7.16, 9.04, 5.13], [4.83, 2.79, 9.31], [0.23, 4.42, 11.33], [2.49, 7.67, 4.65], [8.5, 1.96, 7.86], [7.85, 4.8, 0.59], [8.82, 6.09, 6.39], [8.66, 10.12, 10.15], [5.42, 6.75, 6.48], [5.03, 9.91, 2.01], [5.89, 3.24, 4.26], [11.34, 10.37, 4.51], [8.75, 8.68, 2.18]]}}, "density": {"method": "The volume that VASP's r²SCAN+rVV10 gave after the learned potential's quench.", "known_error": "It was 4% from the measured density (root mean square) in 45 oxide glasses and dense films.", "g_per_cm3": 4.33}, "thermal_conductivity": {"method": "Calculated by the harmonic theory of Allen and Feldman, in r²SCAN+rVV10 without spin, by our plane-wave PAW DFT code. That relaxed the cell's atoms again at its volume, to 0.003 eV/Å, and found its force constants by perturbation theory, at 500 eV and Γ. They were interpolated to 4×4×4 wavevectors, with the long-ranged forces of the Born charges. A mode's diffusivity sums its couplings to the others by the heat flux, and we gave that sum's delta function a Gaussian's standard deviation of 1.2 meV, which is four spacings of the lower half of the modes. The modes have Bose–Einstein statistics, and the structure is frozen at every temperature. Anharmonicity, the long free paths of sound waves, any electrons' heat and a film's interfaces are left out.", "known_error": "It usually reads low, and it failed its check on films. For about 55 bulk oxide glasses at room temperature, it gave a median 0.8 of the measured value, and 0.65 to 1.1 for eight in ten. About a quarter of those were measured as diffusivities, which we multiplied by our own heat capacities. For 19 oxide and nitride films the median was 0.8 too, but that range was 0.5 to 1.6, and it predicted the changes between one laboratory's films no better than assuming none. In–Zn and In–Ga–Zn oxides read 0.45 to 0.75, and no oxide of Hf or Zr could be checked. Other temperatures are nearly unchecked, and the cold values can be much lower still, as Si₃N₄'s was at 100 K.", "at_300_k_w_per_m_k": 0.509, "along_x_y_and_z_at_300_k_w_per_m_k": [0.483, 0.532, 0.512], "by_temperature_w_per_m_k": {"100 K": 0.267, "150 K": 0.36, "200 K": 0.426, "250 K": 0.474, "300 K": 0.509, "400 K": 0.555, "500 K": 0.582, "600 K": 0.599}}, "dielectric_response": {"method": "Perturbation theory in r²SCAN+rVV10 by our DFT code, on a shifted 2×2×2 mesh, with the ions' part from the harmonic modes at Γ. One soft mode can dominate that part in a cell.", "known_error": "These weren't themselves checked against measurements. In 356 oxide cells both constants were a median 2% above those of a method in VASP, whose static constant erred by about 25% against measured oxides. That one was 1.6 to 1.8 times too high for five of nine films with much La or Zr, and only 0.4 to 0.6 of the four highest measured constants, those of Nb₂O₅, SrTa₂O₆, LaLuO₃ and a bismuth borate.", "electronic_dielectric_constant": 3.41, "static_dielectric_constant": 11.0, "mean_born_charges_e": {"Al": 3.01, "O": -1.88, "Si": 3.51, "Te": 3.8}}, "run_times": ["r²SCAN+rVV10 relaxation, perturbation theory with a field and Allen–Feldman sums in our DFT code (101 atoms): 565 s on 16 vCPUs (AMD EPYC)."]}